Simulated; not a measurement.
{"formula": "Ag5Al2", "space_group": "Immm", "property": "optical response and colour of a metal", "method": {"name": "r²SCAN", "program": "dft", "known_error": "In our tests on 21 metals, its reflectance near 633 nm missed the measured one by 4 percentage points in the median, but by 19 to 28 in copper, TiN and AuAl₂, and in an earlier test by 38 in VN."}, "notes": ["The spectrum is that of independent particles, without local fields or spin–orbit coupling. The free electrons' damping isn't calculated, but taken as 0.1 eV. The transitions between bands are smeared by 0.1 eV, and their lifetimes, which would smooth peaks and dips, are left out.", "A reflectance is a flat surface's at normal incidence, and the colour is that of its mirror reflection in daylight. They and ε are means over polarisations. The film is free-standing and has that mean ε, and the sunlight is AM1.5G. The sphere is far smaller than the wavelength, and a value for a range is a mean over photon energy.", "r²SCAN puts the filled d bands of Ag too high, so any transitions from them begin too low, in a true metal by some tenths of an eV.", "The lowest plasmon is taken as the first energy at which ε₁ rises through zero with an ε₂ under 2, or under 5 if that zero is sharp. The strongest peak of energy loss can lie far higher. Over 8 eV ε₁ often grazes zero, so the plasmon can be many eV wide, and another zero could have counted. Its energy hasn't been tested against measurement."], "caution": "The crystal's structure or ground state is in some doubt; see the notes after the results.", "structure": {"cell": {"a": 2.883, "b": 4.006, "c": 20.222}, "sites": [["Ag", "2a", 0, 0, 0], ["Ag", "4i", 0, 0, 0.1393], ["Ag", "4i", 0, 0, 0.2866], ["Al", "4i", 0, 0, 0.4271]], "relaxed_in": "r²SCAN", "starting_structure": "a calculated one from the Alexandria database"}, "values": {"unscreened_plasma_energy_of_free_electrons_eV": 7.01, "least_unscreened_plasma_energy_over_polarisations_eV": 6.57, "polarisation_of_plasmon_and_onset": "along b", "lowest_plasmon_eV": 9.41, "interband_onset_eV": null, "reflectance_percent": {"450 nm": 76, "550 nm": 77, "633 nm": 76, "650 nm": 76}, "permittivity_at_633_nm": {"ε1": -20, "ε2": 19}, "interband_ε2": {"0.5 eV": 58, "0.75 eV": 59, "1 eV": 45, "1.25 eV": 31, "1.5 eV": 25, "2 eV": 17, "3 eV": 5.6, "5 eV": 3.6}, "plasmonic_quality_−ε1/ε2_at_633_nm": 1.1, "colour_CIELAB": {"L*": 90, "a*": 0, "b*": 1, "C*": 1}, "sunlight_absorbed_by_an_opaque_piece_percent": 21, "daylight_through_a_10_nm_film_percent": 23, "width_of_hyperbolic_range_eV": 0.0, "absorption_of_a_small_sphere_in_water_um2_per_um3": {"400 to 700 nm": 13, "700 to 1350 nm": 2.7}, "mean_interband_ε2_from_800_to_2500_nm": 42}, "ground_state": {"method": "r²SCAN", "program": "dft", "energy_above_hull_meV_per_atom": 53, "magnetic_order": "none"}, "notes_on_the_results": {"notes": ["The free electrons' plasma energy is 7.01 eV (6.6 along a, 7.8 along b and 6.6 along c). The plasmon is given for light polarised along b, where the crystal conducts best. With the transitions between bands, the lowest plasmon lies at 9.41 eV, where that polarisation's ε₁ rises through zero and ε₂, with the free electrons' part, is 1.8.", "For light polarised along b, the ε₂ of the transitions between bands is already over 1 at 0.3 eV, the lowest energy that is looked at, so no onset is given. A clear window, in which it stays under 1 just above the plasmon, is looked for only where the plasmon lies under 5 eV.", "At 633 nm, depending on the polarisation, it reflects 79% along a, 77% along b and 73% along c, a contrast of 6 points.", "The absorption of a small sphere of it in water has no strong, clear peak between 0.5 and 5 eV, but rises to 126 μm² per μm³ by 5 eV. The sphere's plasmon needs ε₁ near −3.5 and a small ε₂.", "The remaining notes are on the crystal's structure and ground state.", "Another structure of this formula, one from Alexandria in space group C2/c, lies 33 meV per atom below the crystal."]}, "run_times": {"this_property": ["r²SCAN single point with independent-particle optics (7 atoms, 640 k-points, 320-point k-mesh for the optics, 88 bands, k·p interpolation between the k-points): 2.4 min on 4 vCPUs (Intel Xeon)."]}}